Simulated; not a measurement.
{"formula": "Li2SrGeS4", "space_group": "I-42m", "property": "Raman spectrum", "method": {"name": "harmonic modes at Γ, from force constants, Born charges and Raman tensors by perturbation theory in r²SCAN, with Placzek's formula for a powder's areas at 532 nm and 300 K, off resonance", "program": "The DFT code, with our own scripts for the modes, their symmetries and their areas", "known_error": "In our tests on 40 insulators, half of 110 measured Raman lines were met within 1.4%, and nine in ten within 7%; the line of largest area was the one that is measured strongest in 8 of 10 crystals (whose spectra we took from memory), and no efficiency was set against a measured one."}, "notes": ["Strongest means of largest area. Widths aren't calculated, and a narrow line may stand taller.", "Only a few kinds of bond are examined in naming a mode's motion, so it may also stretch others.", "Stability away from Γ wasn't calculated.", "The remaining notes are on the crystal's structure and ground state.", "The gap in r²SCAN is typically 20 to 30% too narrow, by our tests."], "caution": "Some of these results are doubtful; see the notes after them.", "values": {"lines_allowed_by_symmetry": 14, "strongest_line_cm-1": 367, "strongest_line_percent_of_area": 57, "strongest_line_efficiency_1e-9_per_cm_per_sr": 810, "total_efficiency_1e-9_per_cm_per_sr": 1400, "lines": [{"frequency_cm-1": 107, "symmetry": "E", "area_percent_of_strongest": 1, "kinetic_energy_and_motion": "Sr 59%, S 28%"}, {"frequency_cm-1": 114, "symmetry": "B2", "area_percent_of_strongest": "<1", "kinetic_energy_and_motion": "Sr 68%, Ge 17%"}, {"frequency_cm-1": 160, "symmetry": "E", "area_percent_of_strongest": 6, "kinetic_energy_and_motion": "S 80%; turns GeS₄ groups"}, {"frequency_cm-1": 193, "symmetry": "E", "area_percent_of_strongest": 21, "kinetic_energy_and_motion": "S 60%, Ge 28%; bends GeS₄ groups"}, {"frequency_cm-1": 193, "symmetry": "A1", "area_percent_of_strongest": 4, "kinetic_energy_and_motion": "S 100%; bends GeS₄ groups"}, {"frequency_cm-1": 207, "symmetry": "B2", "area_percent_of_strongest": 2, "kinetic_energy_and_motion": "Li 71%, S 27%"}, {"frequency_cm-1": 219, "symmetry": "B1", "area_percent_of_strongest": "<1", "kinetic_energy_and_motion": "S 81%, Li 19%; bends GeS₄ groups"}, {"frequency_cm-1": 229, "symmetry": "B2", "area_percent_of_strongest": 8, "kinetic_energy_and_motion": "S 44%, Ge 31%, Li 23%; bends GeS₄ groups"}, {"frequency_cm-1": 256, "symmetry": "B1", "area_percent_of_strongest": 1, "kinetic_energy_and_motion": "Li 81%, S 19%"}, {"frequency_cm-1": 354, "symmetry": "E", "area_percent_of_strongest": 2, "kinetic_energy_and_motion": "Li 96%"}, {"frequency_cm-1": 367, "symmetry": "A1", "area_percent_of_strongest": 100, "kinetic_energy_and_motion": "S 100%; stretches Ge–S symmetrically"}, {"frequency_cm-1": 368, "symmetry": "E", "area_percent_of_strongest": 1, "kinetic_energy_and_motion": "Li 81%, S 17%"}, {"frequency_cm-1": 394, "symmetry": "B2", "area_percent_of_strongest": 10, "kinetic_energy_and_motion": "S 72%, Ge 27%; stretches Ge–S antisymmetrically"}, {"frequency_cm-1": 396, "symmetry": "E", "area_percent_of_strongest": 17, "kinetic_energy_and_motion": "S 69%, Ge 28%; stretches Ge–S antisymmetrically"}], "optical_modes_by_where_symmetry_allows_them": {"Raman": "2A1 + 2B1", "Raman and infrared": "4B2 + 6E", "neither Raman nor infrared": "A2"}, "mean_electronic_permittivity": 4.54}, "structure": {"cell": {"a": 6.56, "c": 7.822}, "sites": [["Li", "4d", 0, 0.5, 0.25], ["Sr", "2a", 0, 0, 0], ["Ge", "2b", 0, 0, 0.5], ["S", "8i", 0.1959, 0.1959, 0.3379]], "relaxed_in": "r²SCAN", "starting_structure": "a measured one from the Crystallography Open Database"}, "ground_state": {"method": "r²SCAN", "program": "dft", "energy_above_hull_meV_per_atom": 0, "magnetic_order": "none"}, "notes_on_the_results": {"notes": ["In the vibration at 367 cm⁻¹, with the largest move of an atom taken as 0.1 Å, the first-order changes of length include +0.10 Å for Ge–S (2.22 Å long), −0.03 Å for Li–S (2.47 Å long) and −0.05 to 0.00 Å for Sr–S (3.09 to 3.21 Å long, and changing most at 3.09).", "With a least direct gap of only 2.56 eV in r²SCAN, the Raman strengths are rough, and in our test a gap of 1.2 eV gave ZnO the wrong strongest line. They grow fast as a gap narrows, so any error in the gap shows in them, and a laser of 2.33 eV that is near the real gap, or above it, gives other strengths, by resonance.", "Polar modes are given at their transverse frequencies, with only the Raman area that is scattered within about 15 cm⁻¹ of those. Their longitudinal and oblique waves scatter at other frequencies, up to 450 cm⁻¹, and are left out of the lines, the total and the shares."]}, "run_times": {"this_property": ["r²SCAN DFPT Γ-point phonons, permittivity and Born charges with their ground state (8 atoms, 5×5×5 k-mesh, further k-points of its own for the field's response): 18 s on 16 vCPUs (AMD EPYC).", "r²SCAN DFPT Raman tensors and χ⁽²⁾ with their ground state (8 atoms, 4×4×4 k-mesh, further k-points of its own for the field's response): 18 s on 16 vCPUs (AMD EPYC).", "Together these used 9.6 vCPU-minutes."]}}